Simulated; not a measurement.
{"formula": "Ca6NbO8", "space_group": "Fm-3m", "property": "altermagnetism and spin splitting", "method": {"name": "r²SCAN", "program": "dft", "known_error": "Its classing of a given order agreed with a second analysis for all 137 antiferromagnets in our tests, so it is as sure as the calculated order and structure."}, "notes": ["These values belong to the calculated collinear order, which may well not be the real one, and another order would have others.", "The remaining notes are on the crystal's structure and ground state.", "r²SCAN can choose the wrong magnetic order, or give one to a crystal that really has none."], "caution": "The crystal's structure or ground state is in some doubt; see the notes after the results.", "values": {"is_altermagnet": false, "largest_spin_moment_within_a_sphere_μB": 0.43}, "structure": {"cell": {"a": 9.494}, "sites": [["Ca", "24d", 0, 0.25, 0.25], ["Nb", "4a", 0, 0, 0], ["O", "8c", 0.25, 0.25, 0.25], ["O", "24e", 0.2199, 0, 0]], "relaxed_in": "r²SCAN", "starting_structure": "a calculated one from the Alexandria database"}, "ground_state": {"method": "r²SCAN", "program": "dft", "energy_above_hull_meV_per_atom": 53, "magnetic_order": "antiferromagnetic"}, "notes_on_the_results": {"notes": ["In the calculated order, spins are opposed in 2/3 of the Nb–Nb pairs at 6.71 Å and in none at 9.49 Å. The real crystal's pattern can be another.", "It isn't an altermagnet, since a translation takes one spin's atoms to the other's, which makes the two spins' bands the same at every k-point. None of the orders that were searched is one.", "The remaining notes are on the crystal's structure and ground state.", "In its magnetic order, a distortion strains the crystal by up to 0.6% and shifts atoms by up to 0.06 Å, which is averaged out in the structure that is given.", "Without a U, the gap in r²SCAN of a compound with moments on an open d shell can be several times too narrow."]}}